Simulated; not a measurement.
{"formula": "InI", "space_group": "Cmcm", "property": "relaxed structure and ground state", "method": {"name": "B3LYP", "program": "dft", "in_general": "The crystal is relaxed with density functional theory in a plane-wave PAW code, using B3LYP, a hybrid functional that was fitted to molecules, with a fifth of exact exchange, with spin. DFT starts from a learned potential's guess (PET-MAD or PET-OMat) where that lies near the starting structure, and from the starting structure too where the guess goes far. A few collinear magnetic orders are tried wherever a moment survives, and the relaxation keeps the starting symmetry unless such an order lowers it. All this is at 0 K, for perfectly ordered crystals, without zero-point energy, spin–orbit coupling, a Hubbard U or long-range dispersion forces. Here r²SCAN relaxes each crystal first and searches its magnetic orders. B3LYP then relaxes it again on a coarser k-mesh, and its energy is corrected to the usual mesh by the change that r²SCAN shows between the two. In HSE06, where we tested it, that leaves an error of about 2 meV per atom in an insulator, and up to 20 in a metal. Where both functionals give a crystal no moments and a gap of over 0.15 eV, and r²SCAN shows that the coarser mesh displaces its structure, that is corrected in the same way.", "caveats": ["Spin–orbit coupling, which is left out, may narrow this gap. In our tests on 207 iodides, pooled over methods from PBE and r²SCAN to hybrids and G₀W₀, it took 0.2 eV off the gap in the median, and up to 0.5."]}, "structure": {"cell": {"a": 5.114, "b": 21.975, "c": 5.068}, "sites": [["In", "4c", 0, 0.1703, 0.25], ["I", "4c", 0, 0.3204, 0.25]], "relaxed_in": "B3LYP", "starting_structure": "a measured one from the Crystallography Open Database", "before_relaxation": {"space_group": "Cmcm", "cell": {"a": 4.763, "b": 12.781, "c": 4.909}, "sites": [["In", "4c", 0, 0.1014, 0.25], ["I", "4c", 0, 0.3557, 0.25]]}}, "values": {"volume_Å3_per_atom": 71.19, "density_g_per_cm3": 2.82, "formation_energy_eV_per_atom": -0.69, "band_gap_eV": 3.39, "least_direct_gap_eV": 3.42, "magnetic_order": "none"}, "measured": ["The calculation began from the structure of COD 1541230 (Meyer and Staffel, Zeitschrift für anorganische und allgemeine Chemie 574, 114, 1989)."], "notes_on_the_results": {"notes": ["Relaxed InI: space group Cmcm, 4 atoms in the primitive cell, 71.19 Å³ per atom, 2.82 g/cm³", "Neighbours: In has 5 I (1 at 3.30 and 4 at 3.61 Å) [InI₅ square pyramid]. I has 5 In (1 at 3.30 and 4 at 3.61 Å).", "The strongest bonds, judged by their lengths, form layers, and the shortest contact between those is In–In at 7.90 Å.", "Formation energy: −0.690 eV per atom, from tetragonal In (space group I4/mmm) and solid I₂ (space group Cmce).", "Magnetism: no moments.", "r²SCAN had relaxed the crystal to 37.83 Å³ per atom.", "Band gap (B3LYP): 3.39 eV, indirect, from a point near k = (0.52, 0, 0) to a point near k = (0, 1, 0.46). The least direct gap is 3.42 eV, at a point near k = (0, 1, 0.46). Spin–orbit coupling, which is left out, may narrow this gap. In our tests on 207 iodides, pooled over methods from PBE and r²SCAN to hybrids and G₀W₀, it took 0.2 eV off the gap in the median, and up to 0.5. On this structure r²SCAN's gap is 2.62 eV, and its least direct gap is 2.65 eV. Here k is in the reciprocal axes of the conventional cell."]}, "run_times": {"this_calculation": ["r²SCAN single point, 5 runs (4 atoms): from 4 s (36 k-points) to 10 s (128 k-points) on 4 vCPUs (Intel Xeon), summing to 36 s.", "r²SCAN relaxation, 4 runs (4 atoms): from 22 s (36 k-points, 10 steps) to 5.6 min (200 k-points, 31 steps) on 4 vCPUs (Intel Xeon), summing to 7.7 min.", "B3LYP relaxation, 2 runs (4 atoms, 36 k-points): 79 s (2 steps) and 7.3 min (30 steps) on 16 vCPUs (Intel Xeon).", "B3LYP single point (4 atoms, 36 k-points): 1.7 min on 16 vCPUs (Intel Xeon).", "r²SCAN single point with band energies, 6 runs (4 atoms, 48 k-points): from 6 s (bands at 10 k-points) to 16 s (bands at 64 k-points) on 4 vCPUs (Intel Xeon), summing to 60 s.", "B3LYP single point with band energies (4 atoms, 60 k-points, bands at 7 k-points): 81 s on 16 vCPUs (Intel Xeon).", "Together these used 3.7 vCPU-hours."]}}